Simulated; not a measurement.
{"material": "Ag(111) on CaWO₄(001) (scheelite structure)", "family": "metal films on oxides and halides", "design": {"metal": "Ag(111)", "substrate": "CaWO4(001)"}, "interface": "Ag(111) on CaWO₄(001) (scheelite structure)", "metal_structure": "fcc", "model": "A clean film on a clean face, at 0 K. It is strained to a common cell with at least six of its atoms to a layer, and never to a smaller one or a multiple of that, even where the two lattices match, so it usually meets the face at many different sites. The work of adhesion is the work to part them, or twice the metal's surface energy if that is less. The contact angle follows from it by the Young–Dupré equation.", "method": "r²SCAN+rVV10 with PAW at 450 eV, in the DFT code. The learned potential PET-MAD searched for the face's reconstruction and the film's placing, and DFT relaxed the lowest that it found, with the ceramic's lower half held and the film's outer layers rigid. There is no dipole correction. Each material's crystal and surface energy, and an insulator's band edges, were calculated once beforehand, and aren't among this design's timed runs.", "check_against_measurements": {"summary": "The work of adhesion was compared with published wetting, mostly read at second hand (Harding 1970, Ogino 1973, Li 1992, Gladkikh 2015, and others). Nearly all is of liquid drops, whose works were divided by 0.78, the median ratio of the liquids' measured tensions to the calculated surface energies. On 46 pairs, changes were 0.73 J/m² off, against 0.84 for predicting none, but changes of substrate alone were no better than predicting none, and Fe, Co and Ni on silica came out about 1 J/m² too low. So the least change is supported only for a change of metal. A single contact angle, fitted to all pairs, does better, at 0.60. Pairs that reacted in the laboratory were left out, though some are allowed here, such as Ti on MgO. The angle was not scored, and the height and the barrier are unchecked. Three pairs that were found later, on Y₂O₃ and BaTiO₃, were missed by 0.4 to 0.6 J/m², and leave those figures nearly as they are. Only 16 of the listed crystals were compared, so the rest are unchecked, as are films of Sb, Bi and compounds.", "properties": {"work of adhesion": {"bar": "missed, with an error in a change of 0.73 J/m² where at most 0.45 was allowed, and 73% of signs right where 80% were needed", "least_change_taken_as_resolved": "0.8 J/m²"}}, "failed": {"a work of adhesion's change between two substrates": "an error in a change of 0.68 J/m², against a bar of 0.45 and 0.60 for predicting no change"}}, "known_limit": "The work to part is the strained film's, while the metal's surface energy is the unstrained one. The contact angle, the cap on the work of adhesion and any interface energy therefore mix the two, and may be biased where the strain changes the film's area by over 5%, as it does in this cell. The size of that bias wasn't calculated.", "warnings": ["There is no Hubbard U, and no spin unless the metal is a magnet, so electrons that pass to the oxide's cations are poorly described."], "work_of_adhesion_J_per_m2": 0.49, "work_to_part_J_per_m2": 0.49, "work_to_part_before_sides_relax_J_per_m2": 0.51, "work_to_part_by_PET_MAD_J_per_m2": 0.28, "given_back_as_sides_relax_J_per_m2": {"film": 0.0, "ceramic": 0.01}, "contact_angle_degrees": 127, "metal_surface_energy_J_per_m2": 1.24, "ceramic_surface_energy_mean_of_both_faces_J_per_m2": 0.75, "first_layer_above_highest_ceramic_atom_angstrom": 2.52, "first_layer_to_nearest_ceramic_atom": {"Ag–O": {"least_angstrom": 2.54, "mean_angstrom": 2.94, "film_atoms": 14, "film_atoms_near_the_least": 8, "near_means_within_angstrom": 0.35}, "Ag–Ca": {"least_angstrom": 3.7, "mean_angstrom": 3.97, "film_atoms": 14, "film_atoms_near_the_least": 10, "near_means_within_angstrom": 0.35}, "Ag–W": {"least_angstrom": 3.82, "mean_angstrom": 4.1, "film_atoms": 14, "film_atoms_near_the_least": 8, "near_means_within_angstrom": 0.35}}, "in_the_top_angstrom_of_a_cell_of_the_bare_face": "2 O", "area_angstrom2": 108.8, "film_principal_strains": [0.0451, 0.0344], "angle_as_laid_between_film_shortest_in_plane_bond_and_face_shortest_repeat_degrees": 0.0, "k_mesh": [5, 2, 1], "electron_barrier_with_HSE06_edges_eV": 1.09, "ceramic_HSE06_gap_on_its_mesh_eV": 5.69, "barrier_range_over_the_middle_atoms_eV": 0.16, "barrier_definition": "The bulk's HSE06 conduction edge, lined up on the electrostatic potential at the slab's middle atoms, less the slab's r²SCAN+rVV10 Fermi level. The range is the span of those atoms' line-ups. That span is between single sites of a thin, relaxed slab, and isn't the mean's error. In 173 test designs the innermost atoms alone moved the mean by at most about 0.25 eV.", "bulk_HSE06_and_r2SCAN_edges_seconds_on_16_CPUs": 57, "crystals": ["CaWO₄ is indexed in I41/a, with a = 5.217 Å, c = 11.261 Å, as DFT relaxed it. It started from the Crystallography Open Database's entry 9009627, which PET-MAD relaxed first."], "structure_relaxed_by_PET_MAD": {"cell_angstrom": [[5.217, 0.0, 0.0], [0.0, 20.866, 0.0], [0.0, 0.0, 30.859]], "elements": ["O", "O", "O", "O", "O", "O", "O", "O", "Ca", "Ca", "Ca", "Ca", "W", "W", "W", "W", "O", "O", "O", "O", "O", "O", "O", "O", "O", "O", "O", "O", "O", "O", "O", "O", "Ca", "Ca", "Ca", "Ca", "W", "W", "W", "W", "O", "O", "O", "O", "O", "O", "O", "O", "O", "O", "O", "O", "O", "O", "O", "O", "Ca", "Ca", "Ca", "Ca", "W", "W", "W", "W", "O", "O", "O", "O", "O", "O", "O", "O", "O", "O", "O", "O", "O", "O", "O", "O", "Ca", "Ca", "Ca", "Ca", "W", "W", "W", "W", "O", "O", "O", "O", "O", "O", "O", "O", "Ag", "Ag", "Ag", "Ag", "Ag", "Ag", "Ag", "Ag", "Ag", "Ag", "Ag", "Ag", "Ag", "Ag", "Ag", "Ag", "Ag", "Ag", "Ag", "Ag", "Ag", "Ag", "Ag", "Ag", "Ag", "Ag", "Ag", "Ag", "Ag", "Ag", "Ag", "Ag", "Ag", "Ag", "Ag", "Ag", "Ag", "Ag", "Ag", "Ag", "Ag", "Ag", "Ag", "Ag", "Ag", "Ag", "Ag", "Ag", "Ag", "Ag", "Ag", "Ag", "Ag", "Ag", "Ag", "Ag"], "positions_angstrom": [[4.069, 0.885, 5.5], [4.069, 6.101, 5.5], [4.069, 11.318, 5.5], [4.069, 16.534, 5.5], [1.153, 4.341, 5.501], [1.153, 9.557, 5.501], [1.153, 14.774, 5.501], [1.153, 19.99, 5.501], [2.61, 2.612, 6.505], [2.61, 7.829, 6.505], [2.61, 13.045, 6.505], [2.61, 18.262, 6.505], [0.002, 0.004, 6.503], [0.002, 5.221, 6.503], [0.002, 10.437, 6.503], [0.002, 15.654, 6.503], [4.304, 3.931, 7.402], [4.304, 9.147, 7.402], [4.304, 14.364, 7.402], [4.304, 19.58, 7.402], [0.915, 1.295, 7.402], [0.915, 6.512, 7.402], [0.915, 11.728, 7.402], [0.915, 16.945, 7.402], [3.473, 1.25, 8.287], [3.473, 6.466, 8.287], [3.473, 11.683, 8.287], [3.473, 16.899, 8.287], [1.745, 3.975, 8.285], [1.745, 9.191, 8.285], [1.745, 14.408, 8.285], [1.745, 19.624, 8.285], [0.001, 2.611, 9.237], [0.001, 7.827, 9.237], [0.001, 13.044, 9.237], [0.001, 18.26, 9.237], [2.61, 0.003, 9.245], [2.61, 5.219, 9.245], [2.61, 10.436, 9.245], [2.61, 15.652, 9.245], [3.867, 4.403, 10.221], [3.867, 9.62, 10.221], [3.867, 14.836, 10.221], [3.867, 20.053, 10.221], [1.349, 0.814, 10.221], [1.349, 6.03, 10.221], [1.349, 11.247, 10.221], [1.349, 16.463, 10.221], [1.339, 3.424, 11.166], [1.342, 8.637, 11.182], [1.346, 13.854, 11.176], [1.345, 19.07, 11.156], [3.868, 1.794, 11.154], [3.868, 7.011, 11.174], [3.871, 12.229, 11.184], [3.875, 17.441, 11.173], [-0.002, -0.002, 12.058], [-0.0, 5.212, 12.074], [-0.001, 10.432, 12.083], [-0.002, 15.653, 12.078], [2.609, 2.608, 12.108], [2.607, 7.823, 12.13], [2.607, 13.044, 12.132], [2.604, 18.257, 12.113], [1.751, 1.374, 13.093], [1.752, 6.583, 13.114], [1.755, 11.8, 13.112], [1.76, 17.014, 13.096], [3.455, 3.852, 13.089], [3.458, 9.068, 13.108], [3.463, 14.286, 13.115], [3.461, 19.494, 13.096], [0.867, 3.91, 14.051], [0.87, 9.13, 14.053], [0.873, 14.369, 14.018], [0.87, 19.582, 13.986], [4.343, 1.283, 13.983], [4.345, 6.492, 14.012], [4.346, 11.73, 14.049], [4.348, 16.956, 14.063], [2.606, 0.0, 14.849], [2.614, 5.186, 14.875], [2.61, 10.426, 14.889], [2.603, 15.669, 14.882], [0.003, 2.568, 14.89], [0.01, 7.789, 14.899], [-0.003, 13.063, 14.899], [-0.008, 18.301, 14.899], [1.171, 1.693, 15.904], [1.191, 6.93, 15.909], [1.2, 12.245, 15.914], [1.206, 17.503, 15.919], [4.008, 3.372, 15.907], [4.023, 8.605, 15.916], [4.032, 13.92, 15.912], [4.042, 19.184, 15.909], [9.134, 2.205, 18.419], [6.541, 0.71, 18.392], [9.147, 5.199, 18.43], [6.562, 3.732, 18.439], [9.125, 8.19, 18.406], [6.544, 6.665, 18.389], [9.137, 11.131, 18.449], [6.546, 9.666, 18.449], [9.12, 14.134, 18.388], [6.541, 12.607, 18.404], [9.133, 17.062, 18.441], [6.538, 15.598, 18.431], [9.135, 20.087, 18.389], [6.551, 18.588, 18.412], [5.655, 2.199, 20.699], [8.267, 0.706, 20.681], [5.662, 5.195, 20.709], [8.272, 3.687, 20.719], [5.642, 8.149, 20.692], [8.254, 6.687, 20.688], [5.658, 11.153, 20.722], [8.267, 9.645, 20.725], [5.638, 14.107, 20.684], [8.252, 12.647, 20.697], [5.657, 17.112, 20.714], [8.265, 15.6, 20.712], [5.657, 20.086, 20.677], [8.264, 18.598, 20.703], [7.38, 2.2, 23.006], [4.772, 0.709, 23.006], [7.38, 5.18, 23.006], [4.772, 3.69, 23.006], [7.38, 8.161, 23.006], [4.772, 6.671, 23.006], [7.38, 11.142, 23.006], [4.772, 9.652, 23.006], [7.38, 14.123, 23.006], [4.772, 12.633, 23.006], [7.38, 17.104, 23.006], [4.772, 15.614, 23.006], [7.38, 20.085, 23.006], [4.772, 18.594, 23.006], [9.119, 2.2, 25.359], [6.511, 0.709, 25.359], [9.119, 5.18, 25.359], [6.511, 3.69, 25.359], [9.119, 8.161, 25.359], [6.511, 6.671, 25.359], [9.119, 11.142, 25.359], [6.511, 9.652, 25.359], [9.119, 14.123, 25.359], [6.511, 12.633, 25.359], [9.119, 17.104, 25.359], [6.511, 15.614, 25.359], [9.119, 20.085, 25.359], [6.511, 18.594, 25.359]]}, "structure_relaxed_by_DFT": {"cell_angstrom": [[5.217, 0.0, 0.0], [0.0, 20.866, 0.0], [0.0, 0.0, 30.859]], "elements": ["O", "O", "O", "O", "O", "O", "O", "O", "Ca", "Ca", "Ca", "Ca", "W", "W", "W", "W", "O", "O", "O", "O", "O", "O", "O", "O", "O", "O", "O", "O", "O", "O", "O", "O", "Ca", "Ca", "Ca", "Ca", "W", "W", "W", "W", "O", "O", "O", "O", "O", "O", "O", "O", "O", "O", "O", "O", "O", "O", "O", "O", "Ca", "Ca", "Ca", "Ca", "W", "W", "W", "W", "O", "O", "O", "O", "O", "O", "O", "O", "O", "O", "O", "O", "O", "O", "O", "O", "Ca", "Ca", "Ca", "Ca", "W", "W", "W", "W", "O", "O", "O", "O", "O", "O", "O", "O", "Ag", "Ag", "Ag", "Ag", "Ag", "Ag", "Ag", "Ag", "Ag", "Ag", "Ag", "Ag", "Ag", "Ag", "Ag", "Ag", "Ag", "Ag", "Ag", "Ag", "Ag", "Ag", "Ag", "Ag", "Ag", "Ag", "Ag", "Ag", "Ag", "Ag", "Ag", "Ag", "Ag", "Ag", "Ag", "Ag", "Ag", "Ag", "Ag", "Ag", "Ag", "Ag", "Ag", "Ag", "Ag", "Ag", "Ag", "Ag", "Ag", "Ag", "Ag", "Ag", "Ag", "Ag", "Ag", "Ag"], "positions_angstrom": [[4.069, 0.885, 5.5], [4.069, 6.101, 5.5], [4.069, 11.318, 5.5], [4.069, 16.534, 5.5], [1.153, 4.341, 5.501], [1.153, 9.557, 5.501], [1.153, 14.774, 5.501], [1.153, 19.99, 5.501], [2.61, 2.612, 6.505], [2.61, 7.829, 6.505], [2.61, 13.045, 6.505], [2.61, 18.262, 6.505], [0.002, 0.004, 6.503], [0.002, 5.221, 6.503], [0.002, 10.437, 6.503], [0.002, 15.654, 6.503], [4.304, 3.931, 7.402], [4.304, 9.147, 7.402], [4.304, 14.364, 7.402], [4.304, 19.58, 7.402], [0.915, 1.295, 7.402], [0.915, 6.512, 7.402], [0.915, 11.728, 7.402], [0.915, 16.945, 7.402], [3.473, 1.25, 8.287], [3.473, 6.466, 8.287], [3.473, 11.683, 8.287], [3.473, 16.899, 8.287], [1.745, 3.975, 8.285], [1.745, 9.191, 8.285], [1.745, 14.408, 8.285], [1.745, 19.624, 8.285], [0.001, 2.611, 9.237], [0.001, 7.827, 9.237], [0.001, 13.044, 9.237], [0.001, 18.26, 9.237], [2.61, 0.003, 9.245], [2.61, 5.219, 9.245], [2.61, 10.436, 9.245], [2.61, 15.652, 9.245], [3.867, 4.403, 10.221], [3.867, 9.62, 10.221], [3.867, 14.836, 10.221], [3.867, 20.053, 10.221], [1.349, 0.814, 10.221], [1.349, 6.03, 10.221], [1.349, 11.247, 10.221], [1.349, 16.463, 10.221], [1.374, 3.43, 11.118], [1.378, 8.645, 11.122], [1.378, 13.864, 11.118], [1.377, 19.079, 11.108], [3.841, 1.789, 11.106], [3.84, 7.004, 11.116], [3.84, 12.223, 11.12], [3.844, 17.437, 11.117], [0.002, 0.004, 12.07], [0.003, 5.216, 12.081], [0.002, 10.437, 12.084], [0.002, 15.658, 12.083], [2.613, 2.611, 12.108], [2.612, 7.825, 12.117], [2.611, 13.047, 12.118], [2.609, 18.262, 12.108], [1.724, 1.378, 13.065], [1.721, 6.59, 13.074], [1.724, 11.81, 13.074], [1.731, 17.022, 13.067], [3.493, 3.852, 13.063], [3.499, 9.064, 13.071], [3.503, 14.284, 13.072], [3.5, 19.495, 13.064], [0.921, 3.903, 13.94], [0.926, 9.126, 13.924], [0.928, 14.354, 13.908], [0.924, 19.568, 13.892], [4.301, 1.307, 13.891], [4.299, 6.518, 13.906], [4.299, 11.746, 13.922], [4.306, 16.97, 13.942], [2.613, 0.005, 14.876], [2.619, 5.203, 14.896], [2.614, 10.435, 14.9], [2.609, 15.669, 14.899], [0.01, 2.583, 14.792], [0.014, 7.809, 14.782], [-0.001, 13.059, 14.781], [-0.001, 18.292, 14.793], [1.149, 1.703, 15.82], [1.163, 6.947, 15.811], [1.154, 12.219, 15.82], [1.164, 17.47, 15.833], [4.064, 3.411, 15.829], [4.075, 8.648, 15.822], [4.068, 13.92, 15.812], [4.076, 19.171, 15.82], [9.121, 2.19, 18.357], [6.54, 0.696, 18.327], [9.135, 5.191, 18.364], [6.549, 3.73, 18.378], [9.116, 8.18, 18.342], [6.541, 6.644, 18.329], [9.137, 11.125, 18.382], [6.546, 9.67, 18.382], [9.124, 14.146, 18.334], [6.55, 12.609, 18.341], [9.138, 17.064, 18.38], [6.55, 15.604, 18.367], [9.135, 20.105, 18.326], [6.558, 18.601, 18.354], [5.653, 2.2, 20.607], [8.259, 0.706, 20.607], [5.648, 5.188, 20.626], [8.268, 3.68, 20.633], [5.644, 8.15, 20.6], [8.255, 6.683, 20.61], [5.65, 11.152, 20.632], [8.262, 9.64, 20.637], [5.646, 14.105, 20.601], [8.261, 12.641, 20.615], [5.659, 17.115, 20.622], [8.262, 15.603, 20.631], [5.651, 20.08, 20.601], [8.273, 18.594, 20.619], [7.376, 2.198, 22.885], [4.768, 0.708, 22.885], [7.376, 5.179, 22.885], [4.768, 3.688, 22.885], [7.376, 8.16, 22.885], [4.768, 6.669, 22.885], [7.376, 11.141, 22.885], [4.768, 9.65, 22.885], [7.376, 14.122, 22.885], [4.768, 12.631, 22.885], [7.376, 17.102, 22.885], [4.768, 15.612, 22.885], [7.376, 20.083, 22.885], [4.768, 18.593, 22.885], [9.115, 2.198, 25.238], [6.507, 0.708, 25.238], [9.115, 5.179, 25.238], [6.507, 3.688, 25.238], [9.115, 8.16, 25.238], [6.507, 6.669, 25.238], [9.115, 11.141, 25.238], [6.507, 9.65, 25.238], [9.115, 14.122, 25.238], [6.507, 12.631, 25.238], [9.115, 17.102, 25.238], [6.507, 15.612, 25.238], [9.115, 20.083, 25.238], [6.507, 18.593, 25.238]]}, "run_times": ["search of a film's placings with PET-MAD (152 atoms): 237 s on 16 vCPUs (AMD EPYC).", "r²SCAN+rVV10 relaxation of a slab, 5 runs (56 to 152 atoms): 104 to 709 s each on 16 vCPUs (AMD EPYC, Intel Xeon).", "r²SCAN+rVV10 levels of a slab (152 atoms): 222 s on 16 vCPUs (AMD EPYC)."]}